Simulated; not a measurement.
{"material": "amorphous Hf₆₃Sc₃₂La₅ oxide", "family": "amorphous high-κ oxides", "design": {"base": "Hf", "second": "Sc", "second_percent": 32, "third": "La", "third_percent": 5, "fourth": null, "fourth_percent": 0, "nitrogen": 0}, "nominal_atomic_percent": {"Hf": 22.38, "La": 1.78, "O": 64.48, "Sc": 11.37}, "method": "One cell of this glass, which learned potentials quenched from the melt and DFT then relaxed. One cell's values scatter about the glass's. Springs kept the hot anions from pairing. So fast a quench leaves more disorder than a real glass has, and the composition may really crystallise or unmix. VASP then calculated the cells in r²SCAN+rVV10 at one k-point, without spin. A cell counts as relaxed if no force is over 0.15 eV/Å. A learned potential proposes how the ions follow a strain or a field, and directions in which it slides are pinned. That can leave one cell's modulus a fifth too high. The moduli are Voigt's averages, an upper bound. Neighbours are counted within 1.32 times the cation's usual distance to its three nearest anions, and their means are over the cations. The mean bond length averages each kind of bond's median. The formation energy is from the elements' crystals and molecules, whose runs had their own cutoff and k-meshes, with no correction. The electrons' responses are plain r²SCAN's. The spectrum is of independent electrons on a finer mesh, with the empty bands raised by HSE06's shift. Tauc's line is fitted where α is 30,000 to 200,000 per cm, and no gap is given where it ends well below the cells' lowest transitions. The index is at 633 nm, from ε∞ in a finite field, with that spectrum's dispersion.", "check_against_measurements": {"summary": "Against measurements on dense films and bulk glasses of oxides and oxynitrides, this method's mean error, and its root-mean-square error in a change, were: density 1% low and 5% (45 cases); Young's modulus 18% low and 21% (29 cases); index 1% high and 3% (34 cases); dielectric constant κ 3% low and 37% (76 cases); Tauc gap 13% low and 23% (31 cases, and 1 with no value). Over amorphous materials of all sorts, they were 1% high and 2% for 50 bond lengths, and 1% high and 13% for 53 coordination numbers. No formation energy or thermal conductivity was compared.", "properties": {"density": {"bar": "met", "least_change_taken_as_resolved": "12%"}, "Young's modulus": {"bar": "missed, with an error in a change of 21% (23% among films), against a bar of 11% and 64% for predicting no change", "least_change_taken_as_resolved": "26%"}, "refractive index": {"bar": "missed, with an error in a change of 4.1% among films, against a bar of 3.5% and 19% for predicting no change", "least_change_taken_as_resolved": "7%"}, "dielectric constant κ": {"bar": "missed, with an error in a change of 37% (45% among films), against a bar of 15% and 90% for predicting no change", "least_change_taken_as_resolved": "57%"}, "Tauc gap": {"bar": "missed, with an error in a change of 23%, against a bar of 9% and 39% for predicting no change", "least_change_taken_as_resolved": "26%"}, "mean bond length": {"bar": "missed, with an error in a change of 2.7% among films, against a bar of 2% and 22% for predicting no change", "least_change_taken_as_resolved": "4%"}, "mean coordination number": {"bar": "missed, with an error in a change of 13% (15% among films), against a bar of 10% and 69% for predicting no change", "least_change_taken_as_resolved": "17%"}}}, "atoms_in_the_cell": {"Hf": 22, "La": 2, "O": 62, "Sc": 10}, "density_g_per_cm3": 7.682, "youngs_modulus_gpa": 136.973, "mean_coordination": 6.206, "mean_bond_length_angstrom": 2.127, "formation_energy_ev_per_atom": -3.765, "bulk_modulus_gpa": 127.105, "shear_modulus_gpa": 51.868, "failures": [], "structure_from_the_learned_potential": {"cubic_cell_side_angstrom": 10.702, "positions_angstrom": {"Hf": [[3.828, 8.522, 9.046], [0.468, 6.33, 1.673], [6.927, 9.101, 4.12], [10.161, 9.094, 3.869], [9.368, 3.178, 3.31], [6.042, 6.532, 6.503], [1.536, 0.77, 4.712], [0.647, 5.962, 5.122], [2.122, 5.617, 9.576], [2.032, 0.526, 8.406], [3.158, 3.855, 5.255], [8.017, 1.063, 6.071], [0.394, 8.618, 9.913], [7.036, 9.169, 9.066], [10.335, 3.124, 10.668], [5.35, 7.372, 1.129], [6.925, 3.644, 0.899], [7.807, 3.867, 8.398], [0.246, 3.074, 7.445], [8.6, 6.553, 10.327], [8.062, 6.12, 3.424], [5.037, 1.193, 3.366]], "La": [[2.926, 9.739, 1.518], [2.579, 3.311, 1.915]], "O": [[2.278, 7.282, 5.514], [7.734, 4.287, 2.616], [1.426, 4.395, 6.287], [8.122, 10.334, 7.7], [1.655, 1.568, 6.604], [7.364, 5.842, 8.9], [6.576, 7.404, 2.835], [8.593, 4.448, 10.583], [3.942, 6.766, 10.296], [6.009, 4.631, 7.355], [0.545, 1.706, 9.055], [6.876, 2.333, 7.201], [7.558, 10.683, 10.193], [8.956, 2.049, 1.471], [9.8, 4.976, 4.211], [4.341, 2.753, 6.355], [4.759, 7.014, 7.959], [4.811, 9.082, 0.044], [0.547, 9.757, 5.429], [6.123, 3.426, 9.723], [4.875, 3.121, 3.896], [10.494, 1.598, 3.789], [3.514, 0.1, 4.558], [9.359, 4.242, 7.248], [2.956, 9.666, 7.285], [3.645, 1.39, 8.958], [6.102, 10.167, 2.623], [3.637, 1.198, 2.023], [1.903, 7.47, 8.662], [2.082, 5.343, 0.812], [7.326, 7.938, 7.113], [1.037, 10.208, 2.958], [0.703, 4.175, 9.229], [8.593, 7.787, 4.433], [8.599, 9.995, 5.15], [10.284, 10.309, 10.698], [2.272, 9.745, 9.882], [3.593, 4.407, 8.941], [5.33, 8.218, 5.194], [4.507, 5.438, 5.333], [9.11, 6.635, 1.66], [10.493, 7.22, 6.437], [5.833, 5.36, 0.807], [5.34, 9.638, 8.104], [0.244, 9.73, 8.097], [1.173, 8.146, 1.046], [8.881, 2.373, 9.387], [9.716, 1.565, 6.877], [1.004, 1.943, 0.931], [7.109, 5.463, 5.091], [10.638, 4.191, 1.789], [2.207, 2.576, 4.06], [7.868, 2.504, 4.626], [6.144, 0.184, 5.15], [2.285, 5.283, 3.776], [7.021, 7.811, 10.667], [3.87, 7.76, 2.437], [6.268, 1.944, 1.752], [9.086, 8.221, 9.139], [0.377, 7.298, 3.503], [8.923, 9.999, 2.514], [10.683, 6.515, 10.284]], "Sc": [[1.392, 8.457, 6.815], [7.503, 0.362, 1.393], [9.467, 0.495, 8.968], [4.791, 2.76, 8.267], [3.635, 6.845, 4.201], [10.498, 0.588, 1.782], [6.198, 3.628, 5.471], [9.099, 8.67, 6.856], [4.631, 9.943, 6.139], [5.293, 5.474, 9.342]]}}, "structure_relaxed_by_dft": {"cubic_cell_side_angstrom": 10.686, "positions_angstrom": {"Hf": [[3.824, 8.52, 9.025], [0.467, 6.314, 1.676], [6.934, 9.09, 4.095], [10.148, 9.077, 3.868], [9.341, 3.169, 3.292], [6.036, 6.52, 6.501], [1.521, 0.772, 4.702], [0.65, 5.943, 5.125], [2.121, 5.623, 9.569], [2.019, 0.522, 8.385], [3.152, 3.843, 5.238], [8.008, 1.061, 6.055], [0.395, 8.606, 9.903], [7.013, 9.146, 9.049], [10.324, 3.114, 10.646], [5.355, 7.359, 1.125], [6.939, 3.626, 0.891], [7.799, 3.86, 8.378], [0.255, 3.079, 7.445], [8.6, 6.543, 10.306], [8.065, 6.108, 3.432], [5.041, 1.194, 3.373]], "La": [[2.936, 9.724, 1.513], [2.583, 3.308, 1.914]], "O": [[2.275, 7.275, 5.498], [7.72, 4.291, 2.607], [1.432, 4.389, 6.285], [8.098, 10.326, 7.68], [1.654, 1.574, 6.598], [7.348, 5.842, 8.878], [6.579, 7.387, 2.836], [8.589, 4.444, 10.555], [3.931, 6.766, 10.284], [5.986, 4.619, 7.351], [0.541, 1.707, 9.055], [6.872, 2.337, 7.183], [7.562, 10.667, 10.165], [8.934, 2.05, 1.459], [9.79, 4.955, 4.206], [4.344, 2.739, 6.335], [4.75, 7.006, 7.955], [4.84, 9.071, 0.021], [0.544, 9.739, 5.428], [6.116, 3.424, 9.711], [4.836, 3.139, 3.868], [10.448, 1.584, 3.808], [3.505, 0.109, 4.552], [9.359, 4.26, 7.244], [2.952, 9.652, 7.271], [3.64, 1.378, 8.94], [6.063, 10.141, 2.607], [3.639, 1.189, 2.029], [1.897, 7.465, 8.645], [2.089, 5.341, 0.821], [7.308, 7.939, 7.113], [1.028, 10.201, 2.955], [0.708, 4.174, 9.223], [8.586, 7.774, 4.453], [8.597, 9.984, 5.141], [10.256, 10.294, 0.001], [2.27, 9.731, 9.875], [3.587, 4.398, 8.936], [5.328, 8.197, 5.182], [4.504, 5.428, 5.341], [9.093, 6.62, 1.654], [10.481, 7.203, 6.434], [5.826, 5.346, 0.807], [5.329, 9.626, 8.068], [0.249, 9.729, 8.09], [1.155, 8.143, 1.057], [8.864, 2.372, 9.369], [9.704, 1.572, 6.867], [0.996, 1.934, 0.951], [7.1, 5.455, 5.088], [10.621, 4.185, 1.779], [2.174, 2.572, 4.049], [7.825, 2.497, 4.6], [6.144, 0.179, 5.129], [2.286, 5.272, 3.78], [7.025, 7.793, 10.661], [3.878, 7.757, 2.434], [6.269, 1.942, 1.773], [9.071, 8.218, 9.12], [0.364, 7.275, 3.504], [8.874, 9.973, 2.524], [10.684, 6.505, 10.264]], "Sc": [[1.393, 8.441, 6.802], [7.472, 0.339, 1.379], [9.445, 0.488, 8.95], [4.794, 2.75, 8.249], [3.646, 6.838, 4.2], [10.47, 0.578, 1.772], [6.18, 3.634, 5.449], [9.082, 8.651, 6.845], [4.624, 9.924, 6.117], [5.286, 5.465, 9.336]]}}, "run_times": ["melt and quench on the learned potential PET-MAD-S 1.6 (with VASP's single points, to correct its pressure), 6 runs (96 to 104 atoms): 6,813 to 11,972 s each on 4 vCPUs (AMD EPYC).", "r²SCAN+rVV10 relaxation in VASP, 6 runs (96 to 104 atoms): 769 to 1,343 s each on 16 vCPUs (AMD EPYC, Intel Xeon).", "r²SCAN response to a field in VASP, 4 runs (99 to 104 atoms): 1,399 to 4,602 s each on 16 vCPUs (AMD EPYC, Intel Xeon).", "r²SCAN+rVV10 force constants in VASP, 4 runs (99 to 104 atoms): 1,242 to 1,693 s each on 16 vCPUs (AMD EPYC).", "r²SCAN+rVV10 elastic constants in VASP, 5 runs (96 to 104 atoms): 1,011 to 1,949 s each on 16 vCPUs (AMD EPYC, Intel Xeon).", "HSE06 levels in VASP, 4 runs (99 to 104 atoms): 434 to 542 s each on 16 vCPUs (AMD EPYC).", "r²SCAN optical spectrum in VASP, 4 runs (99 to 104 atoms): 673 to 1,267 s each on 16 vCPUs (AMD EPYC, Intel Xeon).", "r²SCAN+rVV10 elastic constants in VASP, with no result: 2,021 s on 16 vCPUs (AMD EPYC)."]}